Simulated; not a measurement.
{"formula": "Cu2P7", "space_group": "C2/m", "property": "point defect", "of": {"defect": "S on P's site", "site": ["P", "8j", 0.1195, 0.3425, 0.1692]}, "method": {"name": "r²SCAN supercell at one k-point, searched from several starting structures in PBEsol, corrected for its size, and set against HSE06's band edges", "program": "VASP 6.6.1, with our DFT code for the band edges and the permittivity, and pydefect 0.10.1 for the correction"}, "caution": "Some of these results are doubtful; see the notes after them.", "structure": {"cell": {"a": 12.646, "b": 7.243, "c": 14.646, "beta": 107.51}, "sites": [["Cu", "4i", 0.0337, 0, 0.3557], ["Cu", "4i", 0.1562, 0, 0.9669], ["Cu", "4i", 0.2813, 0, 0.5732], ["Cu", "4i", 0.3809, 0, 0.2061], ["P", "4i", 0.1042, 0, 0.796], ["P", "4i", 0.2233, 0, 0.4074], ["P", "4i", 0.3462, 0, 0.0442], ["P", "4i", 0.472, 0, 0.6445], ["P", "8j", 0.0192, 0.2538, 0.5781], ["P", "8j", 0.0924, 0.2646, 0.0181], ["P", "8j", 0.1195, 0.3425, 0.1692], ["P", "8j", 0.2017, 0.2422, 0.6225], ["P", "8j", 0.2053, 0.2346, 0.7758]], "relaxed_in": "r²SCAN", "starting_structure": "a calculated one from the Materials Project"}, "values": {"host_band_gap_eV": 1.29, "stable_charges": [1, 0, -1], "transition_levels": [{"charges": "+1/0", "above_valence_band_eV": 0.29, "below_conduction_band_eV": 1.0}, {"charges": "0/-1", "above_valence_band_eV": 0.95, "below_conduction_band_eV": 0.34}], "formation_energy_with_fermi_level_at_valence_band_top_eV": {"+1": 0.63, "0": 0.92, "-1": 1.86}, "formation_energy_with_fermi_level_in_mid_gap_eV": 0.92, "growth_for_these_energies": {"favours_the_defect": "most", "chemical_potentials_from_elements_at_0_K_eV": {"S": -0.34, "P": -0.05}, "in_equilibrium_with": ["solid PS (structure by analogy)", "solid Cu₃PS₄ from the Materials Project"]}, "unpaired_electrons": {"+1": 0, "0": 1, "-1": 0}, "capture_of_a_carrier": {"charge_before": -1, "captures": "hole", "zero_phonon_line_eV": 0.95, "relaxation_energy_eV": 0.07, "mean_phonon_energy_meV": null, "huang_rhys_factor": null, "classical_barrier_to_nonradiative_capture_eV": null, "emission_peak_if_radiative_eV": 0.87, "emission_width_at_300_K_eV": 0.15}}, "ground_state": {"method": "r²SCAN", "program": "our DFT code", "energy_above_hull_meV_per_atom": 0, "magnetic_order": "none"}, "notes_on_the_results": {"notes": ["Charges from +1 to −1 were calculated, in a supercell of 108 atoms whose images lie 12.6 Å apart. There, at one mean-value k-point, away from Γ, VASP relaxed twelve defect structures with PBEsol, and then, with r²SCAN, the best at each charge that the defect held. A relaxation stops, often at its first step in the second functional, once it is predicted to gain under 4 meV more in the first or 8 meV in the second, and that gain is counted. One that runs out of steps may have up to 50 meV left. The size correction (after Kumagai and Oba) uses a static permittivity of 12.8 to 13.3 by axis. Of three sites it is on the one that is lowest at a charge of +1, by 0.22 and 0.26 eV in PBEsol. Its other charges were started only there, and on another site its levels may differ. Of the nine sites that P has, only three were calculated.", "Aligned by the mean electrostatic potential, HSE06's valence-band top lies 0.43 eV below r²SCAN's, and its conduction-band bottom 0.04 eV above r²SCAN's, whose gap is 0.82 eV with the supercell's settings. Unless it is said below, a deep level stays put while those edges move, so its depth changes by that edge's shift.", "At a charge of +1, it has 3 P at 2.17 to 2.34 Å, where P had 3 P at 2.19 to 2.28 Å. At a charge of 0, with one unpaired electron and 44% of the atoms' spin on one P, it has 2 P at 2.12 Å, where P had 3 P at 2.19 to 2.28 Å (of which 1 P is now 3.27 Å away), and lies 0.4 Å off the site. At a charge of −1, it has 2 P at 2.12 Å, where P had 3 P at 2.19 to 2.28 Å (of which 1 P is now 3.55 Å away), and lies 0.5 Å off the site, and one P atom has moved 0.8 Å away from the defect's site.", "At a charge of −1 the defect can capture a hole from the valence-band top, which frees 0.95 eV. The atoms then move, by 1.7 amu^½ Å in mass-weighted distance, and give 0.07 eV to phonons, so the emission peaks at 0.87 eV. They relax too little within the cell for the phonons' energy to be told from noise, but by a classical estimate the band is 0.15 eV wide at half its height at 300 K. As it came, that energy is 28 meV, for a Huang–Rhys factor of 2.7, which is only for information. The two states' parabolas cross 2.6 eV up, which is the classical barrier to capture without light. Any error in HSE06's gap passes into these energies. With so little relaxation the barrier can't be told from noise either. In our tests in GaN, this method's emission peaks were 0.15 to 0.9 eV too low.", "The level (+1/0) lies inside r²SCAN's own valence band, and would leave the gap if it moved with that edge to HSE06's. Only the nearest neighbours are listed, so longer bonds may be left out.", "The remaining notes are on the crystal's structure and ground state.", "At its size, the gap in r²SCAN is typically 20 to 40% too narrow, by our tests, and can be under half the real one."], "on_the_method": {"known_error": "Twenty donors' levels were 0.15 eV from measured ones on average, but the seven deeper than 0.1 eV were 0.4 off and the worst 1.4; formation energies were 0.5 eV off for Schottky and Frenkel pairs, nearly all in halides, and a like calculation of neutral oxygen vacancies was 0.8 eV off."}}, "run_times": {"this_property": ["Our DFT code, r²SCAN single point (36 atoms, 15 k-points): 27 s on 4 vCPUs (Intel Xeon Platinum 8223CL).", "Our DFT code, HSE06 single point with band energies (36 atoms, 30 k-points, bands at 1 k-point): 8.2 min on 32 vCPUs (Intel Xeon).", "Our DFT code, r²SCAN single point with band energies (36 atoms, 32 k-points, bands at 4 k-points): 19 s on 4 vCPUs (AMD EPYC 9R45).", "Our DFT code, r²SCAN DFPT Γ-point phonons, permittivity and Born charges with their ground state (36 atoms, 64 k-points, further k-points of its own for the field's response): 10 min on 16 vCPUs (Intel Xeon 6975P-C).", "pydefect, finite-size charge corrections, 12 runs: 2 to 3 s each on 4 vCPUs, summing to 27 s.", "Its runs, timed or not, include those on the perfect crystal, and any on an element, but not those behind its hull of competing phases."]}}